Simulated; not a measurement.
{"formula": "Bi3InO7", "space_group": "C222_1", "property": "band gap under pressure", "method": {"name": "r²SCAN, from cells of slightly less and more volume with the shape and atoms relaxed, at 0 K", "program": "dft", "known_error": "In our tests of r²SCAN on nine mostly stiff crystals without moments, the gap's dE/d ln V was on average 1.0 eV from the measured one and its dE/dP 7 meV per GPa, though a soft crystal's error per GPa can be many times that."}, "notes": ["The slopes leave out spin–orbit coupling, which can change them.", "The remaining notes are on the crystal's structure and ground state.", "The gap of an oxide of Zn, Cd, In or tetravalent Sn in r²SCAN is often half the real one."], "caution": "Some of these results are doubtful; see the notes after them.", "structure": {"cell": {"a": 7.806, "b": 10.663, "c": 7.648}, "sites": [["Bi", "4a", 0.0421, 0, 0], ["Bi", "8c", 0.231, 0.2653, 0.765], ["In", "4a", 0.5083, 0, 0], ["O", "4b", 0, 0.1488, 0.25], ["O", "4b", 0, 0.5913, 0.25], ["O", "4b", 0, 0.8502, 0.25], ["O", "8c", 0.1988, 0.357, 0.04], ["O", "8c", 0.2182, 0.3849, 0.4471]], "relaxed_in": "r²SCAN", "starting_structure": "a calculated one from the Alexandria database"}, "values": {"gap_slope_with_pressure_meV_per_GPa": 9.5, "gap_slope_with_log_volume_eV": -1.12, "least_direct_gap_slope_with_log_volume_eV": -1.39, "hydrostatic_bulk_modulus_GPa": 117}, "ground_state": {"method": "r²SCAN", "program": "dft", "energy_above_hull_meV_per_atom": 87, "band_gap_eV": 0.22, "band_gap_with_spin_orbit_eV": 0.23, "magnetic_order": "none"}, "notes_on_the_results": {"notes": ["With 1% less and more volume (steps of 0.01 in ln V), and the shape and atoms relaxed, the pressure changes by +1.20 and −1.14 GPa, which is a bulk modulus of 117 GPa. Each 1% of volume changes a by 0.26%, b by 0.39% and c by 0.35%.", "The r²SCAN gap changes by +11 meV when squeezed and by −11 meV when stretched, so dE/d ln V is −1.12 eV and dE/dP is 9.5 meV per GPa.", "The least direct gap changes by +14 meV when squeezed and by −14 meV when stretched, so its dE/d ln V is −1.39 eV and its dE/dP is 11.8 meV per GPa.", "A small strain leads to a lower energy, so the structure may be unstable, and these results are for it with its symmetry kept.", "The remaining notes are on the crystal's structure and ground state.", "The crystal lies 87 meV per atom above another structure of this formula, one from our own calculations in space group Ima2."]}, "run_times": {"this_property": ["r²SCAN relaxation in a fixed cell, 6 runs (22 atoms, 128 k-points): from 19 s (1 step) to 72 s (7 steps) on 16 vCPUs (AMD EPYC), summing to 4.5 min.", "r²SCAN single point with band energies, 3 runs (22 atoms, 72 k-points): from 21 s (bands at 78 k-points) to 25 s (bands at 79 k-points) on 16 vCPUs (AMD EPYC), summing to 71 s.", "Together these used 90 vCPU-minutes."]}}